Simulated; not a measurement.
{"formula": "Sc2Se", "space_group": "Cmcm", "property": "band gap", "method": {"name": "HSE06, without phonons or spin–orbit coupling", "program": "dft", "known_error": "In our tests HSE06 closed several narrow gaps, of up to 0.3 eV, and an optical one of 0.75 eV. A zero can also be false where the real crystal has a lower symmetry."}, "notes": ["The calculation keeps the crystal's symmetry, so it could miss a gap that needs orbitals or charges to order, or atoms to pair."], "caution": "The crystal's structure or ground state is in some doubt; see the notes after the results.", "structure": {"cell": {"a": 3.615, "b": 13.735, "c": 5.441}, "sites": [["Sc", "4c", 0, 0.0537, 0.25], ["Sc", "4c", 0, 0.3474, 0.25], ["Se", "4c", 0, 0.697, 0.25]], "relaxed_in": "r²SCAN", "starting_structure": "a calculated one from the Alexandria database"}, "values": {"band_gap_eV": 0.0}, "ground_state": {"method": "r²SCAN", "program": "dft", "energy_above_hull_meV_per_atom": 59, "band_gap_eV": 0.0, "magnetic_order": "none"}, "notes_on_the_results": {"notes": ["The remaining notes are on the crystal's structure and ground state.", "Another structure of this formula, one built by analogy with a form of Sc₂Te, in space group Pnma, lies 34 meV per atom below the crystal."]}, "run_times": {"this_property": ["HSE06 single point with band energies (6 atoms, 135 k-points, bands at 8 k-points): 20 s on 16 vCPUs (AMD EPYC)."]}}